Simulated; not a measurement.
{"formula": "MgIn", "space_group": "R-3m", "property": "relaxed structure and formation energy", "method": {"name": "r²SCAN", "program": "dft", "known_error": "On alloys and other crystals with few anions or none in our tests, it missed measured formation enthalpies by 0.05 eV per atom and volumes by 1.5% on average. Its competing phases and elements may have used any of our builds. Put on one zero, their energies agreed within 0.13 meV per atom in nine of ten, but about one magnetic run in fifty ended in another state."}, "notes": ["The hull is built from a list of measured and predicted phases of these elements, in the same method. Most of those were relaxed by a learned potential and then loosely by DFT, which in a few left the potential's cell as it was.", "The states at the Fermi level are averaged over about 0.1 eV.", "The formation energy is relative to hcp Mg and tetragonal In."], "values": {"formation_energy_eV_per_atom": -0.116, "energy_above_hull_meV_per_atom": 20, "cohesive_energy_eV_per_atom": 2.17, "band_gap_eV": 0.0, "states_at_fermi_level_per_eV_per_atom": 0.35, "unenhanced_sommerfeld_coefficient_mJ_per_K2_per_mol_of_atoms": 0.83, "density_g_per_cm3": 4.96, "volume_Å3_per_atom": 23.31, "magnetic_order": "none", "dimensions_of_bonding": 3, "is_polar": false, "nearest_neighbours_Å": {"Mg–In": 3.07}, "neighbours": {"Mg": "6 In at 3.07 Å and 6 Mg at 3.36 Å [cuboctahedron]", "In": "6 Mg at 3.07 Å and 6 In at 3.36 Å [cuboctahedron]"}, "lowest_mixture_of_other_formulas": [{"formula": "Mg11In13", "space_group": "Cmmm", "share_of_atoms": 0.8, "formation_energy_eV_per_atom": -0.126, "structure_is_by_analogy": true}, {"formula": "Mg2In", "space_group": "P-62m", "share_of_atoms": 0.2, "formation_energy_eV_per_atom": -0.13, "structure_is_from": "the Materials Project"}], "energy_above_that_mixture_meV_per_atom": 11}, "measured": ["Measured on MgIn (P4/mmm): volume 23.03 Å³/atom (diffraction)."], "structure": {"cell": {"a": 3.361, "c": 14.291}, "sites": [["Mg", "3a", 0, 0, 0], ["In", "3b", 0, 0, 0.5]], "relaxed_in": "r²SCAN", "before_relaxation": {"source": "a calculated one from the Materials Project", "space_group": "C2/m", "cell": {"a": 5.711, "b": 3.52, "c": 5.136, "beta": 111.57}, "sites": [["Mg", "2a", 0, 0, 0], ["In", "2d", 0, 0.5, 0.5]]}}, "notes_on_the_results": {"notes": ["DFT reaches this structure both by itself and after a learned potential has taken the relaxation's first steps. No distortion of lower symmetry was looked for, except any that an order of spins or orbitals brings, so the crystal may be unstable against one.", "The crystal's relaxation began in space group C2/m with 2 atoms in the primitive cell, and ended within 0.03 Å of the higher symmetry of space group R-3m.", "The crystal lies 20 meV per atom above another structure of this formula, a measured one (COD 1538230) in space group P4/mmm. That structure has a formation energy of −0.136 eV per atom and 22.7 Å³ per atom, and is listed with 2 atoms in its primitive cell. On its own mesh of k-points, that structure's gap is zero in r²SCAN.", "No moments survive from a start with parallel spins."]}, "run_times": {"relaxation_and_ground_state": ["The learned potential PET-MAD, first guess at the structure, which DFT may not use (2 atoms): 15 s on 4 vCPUs (AMD EPYC).", "r²SCAN single point, 4 runs (2 atoms): from 5 s (196 k-points, spin-polarised) to 10 s (1,176 k-points, spin-polarised, light settings) on 4 vCPUs (AMD EPYC), summing to 27 s.", "r²SCAN relaxation, 2 runs (2 atoms): 9 s (2,025 k-points, 8 steps) and 18 s (4,800 k-points, 7 steps) on 16 vCPUs.", "r²SCAN relaxation (2 atoms, 726 k-points, 5 steps): 14 s on 4 vCPUs (AMD EPYC).", "r²SCAN single point with band energies (2 atoms, 1,008 k-points, bands at 1,181 k-points): 11 s on 4 vCPUs (AMD EPYC).", "Together these used 12 vCPU-minutes."]}}